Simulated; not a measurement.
{"material": "WRh₃ on GaAs(001)", "family": "metallic compounds on III–V and II–VI semiconductors", "design": {"semiconductor": "GaAs", "face": "(001)", "contact": "WRh3"}, "name": "WRh₃ on GaAs(001)", "semiconductor": "GaAs", "semiconductor_face": "(001)", "contact": "WRh3", "contact_structure": "relaxed from COD 1523678", "contact_space_group": "P6_3/mmc", "spin": "none, so any magnetic order is left out", "terminating_element": null, "segregated_element": null, "method": "Periodic cells of alternating semiconductor and contact, each with two interfaces and its own orientation of the contact, which takes the strain. The learned potential PET-MAD chose each cell's endings and arrangement. Our DFT code then relaxed all but the semiconductor's middle in r²SCAN (PAW, 480 eV). A barrier joins r²SCAN's Fermi level to the bulk's HSE06 band edges through the electrostatic potential in that middle, with spin–orbit coupling in the valence edge. It and the interface energy are means of the cell's two interfaces. The interface energy is against the bulk semiconductor and the strained contact, whose strain energy is the learned potential's, at the chemical potentials given, which are in the middle of any range that is left free, and against the pure element for any added atoms. That with no reservoir has each cell at the potentials that favour it least, of those that the two crystals allow. A relaxation has settled once its forces are under 0.12 eV/Å and the next step promises under 0.03 eV, or once they are under 0.35 eV/Å and two steps have gained under 0.03 eV.", "check_against_measurements": {"summary": "This method failed its comparison with measurements on such contacts. Against 47 published barriers of cleanly laid contacts on III–V crystals, nearly all pure metals and two on an antimony-covered face, it was 0.30 eV off (root mean square), and 0.19 eV too low on average. The difference between two contacts on one crystal was 0.22 eV off, which is worse than the 0.17 eV of predicting none, though the difference between two semiconductors under one metal did beat that. These compounds, the ordered alloys and interface energies are unchecked. So these values are this method's, and aren't known to be a real contact's.", "properties": {}}, "notes": ["arsenic's chemical potential is against its layers as r²SCAN relaxed them, which lie much further apart than in grey arsenic", "every interface is clean and at 0 K; the search lets the outer 3 to 4 Å of each crystal mix, which for a reactive metal can take up most or all of the contact, as that may be only 11 Å thick", "the search is short and can miss the lowest arrangement, and the barriers have no image lowering or band bending", "the k-mesh is shifted to leave out the zone's centre, so states at a band's very edge aren't sampled; a negative barrier means that the Fermi level lies in the band, and its size is rough", "VASP supplied the band edges' small steps from the k-mesh to the true extrema, and the spin–orbit shift"], "caution": "Some of these results are doubtful; see the notes after them.", "electron_barrier_eV": 0.66, "hole_barrier_eV": 0.56, "hse06_band_gap_eV": 1.23, "interface_energy_J_per_m2": 0.6, "interface_energy_with_no_reservoir_J_per_m2": 1.12, "values_are": "means over the cells", "cells_without_a_result": 0, "barrier_standard_error_eV": 0.14, "barrier_standard_error_is": "from the 0.14 eV by which such a contact's cells usually scatter", "chemical_potentials_against_the_elements_eV": {"Ga": -0.45, "As": -0.45, "W": -0.56, "Rh": -0.19}, "cells": [{"contact_face": "(10-10)", "contact_strains_percent": [3.7, -2.0], "area_angstrom2": 96.5, "formula": "As42Ga48Rh67W16", "electron_barrier_eV": 0.66, "hole_barrier_eV": 0.56, "interface_energy_J_per_m2": 0.6, "rough_electron_barriers_at_the_semiconductors_upper_and_lower_faces_from_the_field_in_its_middle_eV": [0.6, 0.72], "depth_of_the_deepest_atom_whose_bonding_differs_from_the_bulks_angstrom": 5.7, "k_mesh": [6, 2, 1], "largest_force_eV_per_angstrom": 0.108, "relaxation_settled": true, "thickest_mixed_layer_angstrom": 2.3, "contact_atoms": 83, "contact_atoms_over_3.6_angstrom_from_the_semiconductors": 32, "structure_from_the_learned_potential": {"lattice_angstrom": [[4.01, 4.01, 0.0], [-12.029, 12.029, 0.0], [-7.725, 3.475, 32.235]], "species": ["Rh", "Rh", "Rh", "W", "Rh", "W", "W", "W", "Rh", "Rh", "Rh", "Rh", "Rh", "Rh", "Rh", "Rh", "Rh", "Rh", "Rh", "Rh", "Rh", "Rh", "Rh", "Ga", "Ga", "Rh", "Ga", "Ga", "Ga", "As", "Ga", "As", "As", "As", "As", "As", "Rh", "Ga", "Ga", "Ga", "Ga", "Ga", "Ga", "As", "As", "As", "As", "As", "As", "Ga", "Ga", "Ga", "Ga", "Ga", "Ga", "As", "As", "As", "As", "As", "As", "Ga", "Ga", "Ga", "Ga", "Ga", "Ga", "As", "As", "As", "As", "As", "As", "Ga", "Ga", "Ga", "Ga", "Ga", "Ga", "As", "As", "As", "As", "As", "As", "Ga", "Ga", "Ga", "Ga", "Ga", "Ga", "As", "As", "As", "As", "As", "As", "Ga", "Ga", "Ga", "Ga", "Ga", "Ga", "Rh", "Rh", "As", "As", "As", "As", "As", "Ga", "As", "Ga", "Ga", "Ga", "Ga", "Ga", "Rh", "Rh", "Rh", "Rh", "Rh", "Rh", "Rh", "Rh", "Rh", "Rh", "Rh", "Rh", "Rh", "Rh", "Rh", "Rh", "W", "W", "W", "W", "Rh", "Rh", "Rh", "Rh", "W", "W", "W", "W", "Rh", "Rh", "Rh", "Rh", "Rh", "Rh", "Rh", "Rh", "Rh", "Rh", "Rh", "Rh", "Rh", "Rh", "Rh", "Rh", "Rh", "Rh", "Rh", "Rh", "Rh", "Rh", "Rh", "Rh", "W", "W", "W", "W"], "cartesian_positions_angstrom": [[2.751, 3.572, -12.943], [-6.24, 12.667, -12.957], [-0.242, 6.562, -12.906], [0.752, 1.576, -12.967], [-3.265, 9.627, -12.935], [-8.294, 10.617, -12.961], [-5.261, 7.636, -12.934], [-2.253, 4.549, -12.905], [-8.776, 13.076, -12.339], [-0.731, 9.11, -12.273], [-10.78, 11.21, -12.252], [-5.805, 10.141, -12.292], [2.304, 6.05, -12.179], [0.291, 4.02, -12.221], [-2.745, 7.103, -12.21], [-3.758, 12.173, -12.234], [0.627, 7.595, -10.441], [-2.244, 10.63, -10.518], [-4.329, 8.609, -10.527], [-1.282, 5.406, -10.555], [-7.307, 11.694, -10.526], [1.789, 2.182, -10.409], [-9.342, 9.818, -10.416], [-7.781, 14.106, -10.253], [-4.746, 11.075, -10.185], [3.706, 4.438, -9.909], [1.18, 5.178, -10.1], [-0.638, 2.929, -10.091], [-6.901, 9.298, -10.052], [-1.82, 8.278, -10.179], [-3.775, 6.164, -10.035], [-9.655, 12.035, -9.272], [-5.868, 12.412, -8.42], [-5.891, 7.82, -8.386], [-2.127, 4.391, -8.377], [1.843, 3.555, -8.376], [-1.993, 6.902, -8.347], [-11.982, 12.09, -7.35], [-3.724, 8.012, -7.111], [-8.06, 12.111, -7.191], [-0.107, 4.007, -6.939], [-3.915, 12.042, -6.972], [-0.346, 8.096, -7.055], [-8.007, 10.111, -5.701], [-8.002, 14.123, -5.769], [-4.031, 6.042, -5.633], [-3.996, 9.993, -5.671], [-0.009, 1.926, -5.697], [0.003, 6.064, -5.658], [-6.015, 6.015, -4.253], [-6.015, 10.024, -4.253], [-2.005, 2.005, -4.253], [-2.005, 6.015, -4.253], [-10.024, 10.024, -4.253], [-10.024, 14.034, -4.253], [-6.015, 8.019, -2.835], [-6.015, 12.029, -2.835], [-2.005, 4.01, -2.835], [-2.005, 8.019, -2.835], [-10.024, 12.029, -2.835], [2.005, 4.01, -2.835], [-4.01, 4.01, -1.418], [-4.01, 8.019, -1.418], [0.0, 0.0, -1.418], [0.0, 4.01, -1.418], [-8.019, 8.019, -1.418], [-8.019, 12.029, -1.418], [-4.01, 6.015, 0.0], [-4.01, 10.024, 0.0], [0.0, 2.005, 0.0], [0.0, 6.015, 0.0], [-8.019, 10.024, 0.0], [-8.019, 14.034, 0.0], [-2.005, 2.005, 1.418], [-2.005, 6.015, 1.418], [-10.024, 10.024, 1.418], [2.005, 2.005, 1.418], [-6.015, 6.015, 1.418], [-6.015, 10.024, 1.418], [-2.005, 4.01, 2.835], [-2.005, 8.019, 2.835], [-10.024, 12.029, 2.835], [2.005, 4.01, 2.835], [-6.015, 8.019, 2.835], [-6.015, 12.029, 2.835], [0.0, 0.0, 4.253], [0.0, 4.01, 4.253], [-8.019, 8.019, 4.253], [-8.019, 12.029, 4.253], [-4.01, 4.01, 4.253], [-4.01, 8.019, 4.253], [0.011, 1.979, 5.675], [0.005, 6.025, 5.789], [-7.999, 10.025, 5.718], [-7.885, 14.03, 5.706], [-4.029, 6.042, 5.596], [-4.108, 10.022, 5.685], [-1.989, 5.196, 6.98], [-9.95, 13.963, 6.954], [-2.089, 9.914, 6.951], [2.126, 5.946, 7.207], [-6.031, 10.192, 7.216], [-5.912, 13.906, 7.264], [0.603, 7.56, 8.149], [-3.88, 6.343, 8.09], [-6.176, 7.998, 8.356], [-1.901, 7.824, 8.375], [-9.6, 12.072, 8.471], [1.75, 3.856, 8.448], [-5.88, 11.994, 9.071], [0.014, 5.993, 9.994], [-1.999, 4.028, 10.078], [-8.727, 14.904, 10.061], [-3.087, 9.231, 10.165], [-11.099, 13.144, 10.149], [-7.938, 10.066, 10.264], [-4.923, 7.076, 10.268], [-3.665, 11.666, 10.348], [-8.03, 12.513, 10.32], [-10.319, 10.682, 10.528], [-5.507, 9.6, 10.511], [-0.574, 8.556, 10.49], [0.418, 3.556, 10.496], [2.469, 5.465, 10.482], [-2.44, 6.468, 10.54], [-9.913, 14.081, 12.168], [-2.96, 3.056, 12.186], [-2.008, 10.096, 12.268], [-7.961, 16.066, 12.269], [-3.946, 8.091, 12.305], [-5.002, 13.065, 12.311], [-0.963, 5.073, 12.292], [-6.921, 11.104, 12.33], [1.558, 4.539, 12.909], [-1.444, 7.59, 12.936], [-7.451, 13.59, 12.951], [-4.488, 10.583, 12.96], [-0.44, 2.548, 12.923], [-9.457, 11.598, 12.975], [-6.477, 8.571, 12.969], [-3.491, 5.544, 12.954], [-7.977, 10.074, 14.536], [-10.968, 13.097, 14.526], [-1.968, 4.046, 14.522], [-4.973, 7.065, 14.553], [-5.966, 12.087, 14.635], [-8.988, 15.074, 14.574], [0.07, 6.078, 14.563], [-2.956, 9.081, 14.609], [-8.487, 12.566, 15.336], [0.533, 3.546, 15.296], [-2.472, 6.547, 15.295], [-5.489, 9.561, 15.332], [-10.467, 10.598, 15.329], [-1.435, 1.561, 15.302], [-4.45, 4.576, 15.319], [-7.457, 7.588, 15.342], [-6.996, 11.058, 16.952], [-9.99, 14.07, 16.924], [-0.967, 5.045, 16.891], [-3.988, 8.047, 16.916], [-8.962, 9.083, 16.954], [-11.967, 12.105, 16.923], [-2.936, 3.08, 16.917], [-5.956, 6.077, 16.936], [-7.462, 13.598, 17.674], [1.545, 4.556, 17.638], [-1.468, 7.553, 17.609], [-4.483, 10.562, 17.672], [-9.478, 11.576, 17.717], [-0.445, 2.573, 17.7], [-3.445, 5.586, 17.723], [-6.472, 8.565, 17.736]]}, "structure_relaxed_in_r2scan": {"lattice_angstrom": [[4.01, 4.01, 0.0], [-12.029, 12.029, 0.0], [-7.711, 3.502, 32.18]], "species": ["Rh", "Rh", "Rh", "W", "Rh", "W", "W", "W", "Rh", "Rh", "Rh", "Rh", "Rh", "Rh", "Rh", "Rh", "Rh", "Rh", "Rh", "Rh", "Rh", "Rh", "Rh", "Ga", "Ga", "Rh", "Ga", "Ga", "Ga", "As", "Ga", "As", "As", "As", "As", "As", "Rh", "Ga", "Ga", "Ga", "Ga", "Ga", "Ga", "As", "As", "As", "As", "As", "As", "Ga", "Ga", "Ga", "Ga", "Ga", "Ga", "As", "As", "As", "As", "As", "As", "Ga", "Ga", "Ga", "Ga", "Ga", "Ga", "As", "As", "As", "As", "As", "As", "Ga", "Ga", "Ga", "Ga", "Ga", "Ga", "As", "As", "As", "As", "As", "As", "Ga", "Ga", "Ga", "Ga", "Ga", "Ga", "As", "As", "As", "As", "As", "As", "Ga", "Ga", "Ga", "Ga", "Ga", "Ga", "Rh", "Rh", "As", "As", "As", "As", "As", "Ga", "As", "Ga", "Ga", "Ga", "Ga", "Ga", "Rh", "Rh", "Rh", "Rh", "Rh", "Rh", "Rh", "Rh", "Rh", "Rh", "Rh", "Rh", "Rh", "Rh", "Rh", "Rh", "W", "W", "W", "W", "Rh", "Rh", "Rh", "Rh", "W", "W", "W", "W", "Rh", "Rh", "Rh", "Rh", "Rh", "Rh", "Rh", "Rh", "Rh", "Rh", "Rh", "Rh", "Rh", "Rh", "Rh", "Rh", "Rh", "Rh", "Rh", "Rh", "Rh", "Rh", "Rh", "Rh", "W", "W", "W", "W"], "cartesian_positions_angstrom": [[2.746, 3.54, -12.904], [-6.267, 12.66, -12.907], [-0.225, 6.524, -12.866], [0.756, 1.561, -13.001], [-3.281, 9.638, -12.904], [-8.287, 10.615, -12.96], [-5.282, 7.616, -12.908], [-2.256, 4.544, -12.889], [-8.787, 13.066, -12.326], [-0.751, 9.083, -12.291], [-10.776, 11.208, -12.242], [-5.795, 10.145, -12.272], [2.337, 6.023, -12.154], [0.292, 4.005, -12.204], [-2.735, 7.123, -12.232], [-3.773, 12.188, -12.215], [0.661, 7.607, -10.471], [-2.217, 10.602, -10.513], [-4.342, 8.585, -10.544], [-1.295, 5.421, -10.578], [-7.312, 11.688, -10.56], [1.75, 2.211, -10.451], [-9.357, 9.827, -10.39], [-7.805, 14.116, -10.269], [-4.714, 11.055, -10.188], [3.729, 4.451, -9.887], [1.161, 5.18, -10.101], [-0.691, 2.964, -10.051], [-6.904, 9.286, -10.061], [-1.803, 8.255, -10.222], [-3.759, 6.136, -10.094], [-9.655, 12.054, -9.263], [-5.908, 12.374, -8.446], [-5.875, 7.835, -8.396], [-2.146, 4.412, -8.354], [1.848, 3.557, -8.383], [-1.937, 6.909, -8.373], [-11.996, 12.108, -7.333], [-3.68, 7.992, -7.122], [-8.102, 12.116, -7.187], [-0.115, 4.016, -6.958], [-3.938, 12.037, -7.004], [-0.371, 8.109, -7.011], [-8.012, 10.102, -5.702], [-8.003, 14.129, -5.749], [-4.034, 6.052, -5.603], [-3.992, 9.989, -5.68], [-0.005, 1.948, -5.682], [0.008, 6.054, -5.645], [-6.015, 6.015, -4.253], [-6.015, 10.024, -4.253], [-2.005, 2.005, -4.253], [-2.005, 6.015, -4.253], [-10.024, 10.024, -4.253], [-10.024, 14.034, -4.253], [-6.015, 8.019, -2.835], [-6.015, 12.029, -2.835], [-2.005, 4.01, -2.835], [-2.005, 8.019, -2.835], [-10.024, 12.029, -2.835], [2.005, 4.01, -2.835], [-4.01, 4.01, -1.418], [-4.01, 8.019, -1.418], [0.0, 0.0, -1.418], [0.0, 4.01, -1.418], [-8.019, 8.019, -1.418], [-8.019, 12.029, -1.418], [-4.01, 6.015, 0.0], [-4.01, 10.024, 0.0], [0.0, 2.005, 0.0], [0.0, 6.015, 0.0], [-8.019, 10.024, 0.0], [-8.019, 14.034, 0.0], [-2.005, 2.005, 1.418], [-2.005, 6.015, 1.418], [-10.024, 10.024, 1.418], [2.005, 2.005, 1.418], [-6.015, 6.015, 1.418], [-6.015, 10.024, 1.418], [-2.005, 4.01, 2.835], [-2.005, 8.019, 2.835], [-10.024, 12.029, 2.835], [2.005, 4.01, 2.835], [-6.015, 8.019, 2.835], [-6.015, 12.029, 2.835], [0.0, 0.0, 4.253], [0.0, 4.01, 4.253], [-8.019, 8.019, 4.253], [-8.019, 12.029, 4.253], [-4.01, 4.01, 4.253], [-4.01, 8.019, 4.253], [-0.035, 1.995, 5.678], [-0.014, 5.96, 5.648], [-8.02, 10.027, 5.71], [-7.935, 14.027, 5.704], [-4.108, 6.033, 5.597], [-4.119, 10.036, 5.688], [-2.0, 5.289, 6.911], [-10.004, 13.996, 6.988], [-2.135, 9.913, 7.036], [1.974, 6.124, 7.136], [-6.054, 10.213, 7.224], [-5.958, 13.932, 7.243], [0.809, 7.798, 8.416], [-3.876, 6.49, 8.046], [-6.163, 8.049, 8.397], [-1.75, 7.781, 8.406], [-9.656, 12.069, 8.477], [1.797, 3.975, 8.433], [-5.922, 12.06, 9.094], [0.059, 6.083, 10.102], [-1.833, 4.106, 10.246], [-8.77, 14.942, 10.076], [-3.055, 9.222, 10.156], [-11.062, 13.183, 10.18], [-7.938, 10.08, 10.316], [-4.894, 7.082, 10.291], [-3.678, 11.674, 10.353], [-8.107, 12.514, 10.347], [-10.367, 10.623, 10.553], [-5.493, 9.622, 10.545], [-0.601, 8.598, 10.583], [0.522, 3.627, 10.524], [2.516, 5.51, 10.509], [-2.423, 6.516, 10.575], [-9.876, 14.078, 12.202], [-2.918, 3.095, 12.242], [-2.019, 10.148, 12.294], [-7.941, 16.098, 12.256], [-3.962, 8.129, 12.318], [-4.993, 13.068, 12.324], [-0.952, 5.087, 12.336], [-6.919, 11.134, 12.341], [1.577, 4.552, 12.921], [-1.451, 7.609, 12.952], [-7.428, 13.619, 12.985], [-4.492, 10.598, 13.004], [-0.401, 2.556, 12.92], [-9.452, 11.59, 12.94], [-6.478, 8.62, 12.962], [-3.499, 5.579, 12.946], [-7.97, 10.093, 14.549], [-10.948, 13.098, 14.531], [-1.952, 4.069, 14.543], [-4.969, 7.093, 14.544], [-5.959, 12.104, 14.631], [-8.972, 15.102, 14.57], [0.083, 6.102, 14.565], [-2.948, 9.096, 14.61], [-8.473, 12.592, 15.304], [0.552, 3.564, 15.277], [-2.461, 6.57, 15.278], [-5.474, 9.584, 15.321], [-10.462, 10.612, 15.313], [-1.42, 1.577, 15.286], [-4.441, 4.598, 15.301], [-7.454, 7.605, 15.32], [-6.986, 11.074, 16.94], [-9.98, 14.087, 16.913], [-0.951, 5.068, 16.893], [-3.978, 8.066, 16.917], [-8.954, 9.099, 16.941], [-11.965, 12.121, 16.913], [-2.933, 3.085, 16.905], [-5.958, 6.082, 16.926], [-7.452, 13.614, 17.646], [1.559, 4.567, 17.617], [-1.455, 7.568, 17.588], [-4.475, 10.587, 17.65], [-9.472, 11.595, 17.674], [-0.445, 2.6, 17.665], [-3.438, 5.596, 17.679], [-6.456, 8.572, 17.709]]}}], "notes_on_the_results": {"notes": ["in its cell the two crystals have mixed, so the interface isn't abrupt: the barrier there is that of the mixed layer found, and not of the contact's own crystal and face, and the interface energy includes the heat of that reaction, as far as this thin cell and short search let it go", "the search could add or remove atoms at the chemical potentials given, as if from a reservoir, and the interface energy includes what that gained; had the two crystals been their only source, with pure elements left over, the same cells would give 1.12 J/m², or less if those elements reacted in turn", "the calculated gap is 0.2 to 0.4 eV narrower than the measured one"]}, "run_times": ["structure search with the learned potential PET-MAD, 4 runs (157 to 184 atoms): 636 to 955 s each on 16 vCPUs (AMD EPYC, Intel Xeon).", "r²SCAN relaxation in our DFT code (173 atoms): 406 s on 16 vCPUs (AMD EPYC).", "r²SCAN single point in our DFT code (173 atoms): 451 s on 60 vCPUs (AMD EPYC)."]}